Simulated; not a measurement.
{"material": "Yb₃Si₅ on H-terminated diamond(111)", "family": "contacts to diamond", "design": {"semiconductor": "diamond", "face": "(111)", "contact": "Yb3Si5", "termination": "H"}, "name": "Yb₃Si₅ on H-terminated diamond(111)", "semiconductor": "diamond", "semiconductor_face": "(111)", "contact": "Yb3Si5", "contact_structure": "AlB₂ type with ordered vacancies", "contact_space_group": "P-62m", "spin": "none, so any magnetic order is left out", "terminating_element": "H", "segregated_element": null, "method": "Periodic cells of alternating semiconductor and contact, each with two interfaces and its own orientation of the contact, which takes the strain. The learned potential PET-MAD chose each cell's endings and arrangement. Our DFT code then relaxed all but the semiconductor's middle in r²SCAN (PAW, 480 eV). A barrier joins r²SCAN's Fermi level to the bulk's HSE06 band edges through the electrostatic potential in that middle, with spin–orbit coupling in the valence edge. It and the interface energy are means of the cell's two interfaces. The interface energy is against the bulk semiconductor and the strained contact, whose strain energy is r²SCAN's, at the chemical potentials given, which are in the middle of any range that is left free, and against the pure element for any added atoms. What any stress in that crystal adds to their difference is taken out. The comparison with measurements doesn't test that strain energy. The interface energy with no reservoir has each cell at the potentials that favour it least, of those that the two crystals allow. A relaxation has settled once its forces are under 0.12 eV/Å and the next step promises under 0.03 eV, or once they are under 0.35 eV/Å and two steps have gained under 0.03 eV.", "check_against_measurements": {"summary": "This method failed its comparison with measurements on such contacts. Against published hole barriers of 38 contacts on bare or terminated diamond, it was 0.62 eV off (root mean square), and 0.31 eV too high on average. The difference between two contacts or terminations was 0.66 eV off, which ties with the 0.67 eV of predicting none. Compounds and interface energies are unchecked. That comparison came before terminated faces were made to keep their order, and a rerun of most of those cases was no better. The calculated gap is 5.30 eV, against a measured 5.47 (as quoted by Baumann and Nemanich, Journal of Applied Physics 83, 2072, 1998). So these values are this method's, and aren't known to be a real contact's.", "properties": {}}, "notes": ["with one cell, the barrier is that of the arrangement found, and another search could give a different one", "every interface is clean and at 0 K; the search lets the outer 3 to 4 Å of each crystal mix, which for a reactive metal can take up most or all of the contact, as that may be only 11 Å thick", "the search is short and can miss the lowest arrangement, and the barriers have no image lowering or band bending", "the k-mesh is shifted to leave out the zone's centre, so states at a band's very edge aren't sampled; a negative barrier means that the Fermi level lies in the band, and its size is rough", "VASP supplied the band edges' small steps from the k-mesh to the true extrema, and the spin–orbit shift", "each face has one terminating atom for each of its outer atoms, and the search favoured arrangements that keep that layer on it under the contact"], "electron_barrier_eV": 3.98, "hole_barrier_eV": 1.32, "hse06_band_gap_eV": 5.3, "interface_energy_J_per_m2": 0.26, "interface_energy_with_no_reservoir_J_per_m2": 0.75, "values_are": "means over the cells", "cells_without_a_result": 0, "barrier_standard_error_eV": 0.14, "barrier_standard_error_is": "from the 0.14 eV by which such a contact's cells usually scatter", "chemical_potentials_against_the_elements_eV": {"C": 0.0, "Yb": -0.79, "Si": -0.47}, "cells": [{"contact_face": "(0001)", "contact_strains_percent": [0.0, 0.0], "area_angstrom2": 38.4, "formula": "C126H14Si15Yb12", "electron_barrier_eV": 3.98, "hole_barrier_eV": 1.32, "interface_energy_J_per_m2": 0.26, "k_mesh": [6, 6, 1], "largest_force_eV_per_angstrom": 0.124, "relaxation_settled": true, "thickest_mixed_layer_angstrom": 0.0, "contact_atoms": 27, "contact_atoms_over_3.6_angstrom_from_the_semiconductors": 27, "structure_from_the_learned_potential": {"lattice_angstrom": [[-1.259, 6.541, 0.0], [-5.035, -4.361, 0.0], [1.251, 3.601, 38.093]], "species": ["Si", "Si", "Si", "Si", "Si", "Yb", "Yb", "Yb", "H", "H", "H", "H", "H", "H", "H", "C", "C", "C", "C", "C", "C", "C", "C", "C", "C", "C", "C", "C", "C", "C", "C", "C", "C", "C", "C", "C", "C", "C", "C", "C", "C", "C", "C", "C", "C", "C", "C", "C", "C", "C", "C", "C", "C", "C", "C", "C", "C", "C", "C", "C", "C", "C", "C", "C", "C", "C", "C", "C", "C", "C", "C", "C", "C", "C", "C", "C", "C", "C", "C", "C", "C", "C", "C", "C", "C", "C", "C", "C", "C", "C", "C", "C", "C", "C", "C", "C", "C", "C", "C", "C", "C", "C", "C", "C", "C", "C", "C", "C", "C", "C", "C", "C", "C", "C", "C", "C", "C", "C", "C", "C", "C", "C", "C", "C", "C", "C", "C", "C", "C", "C", "C", "C", "C", "C", "C", "C", "C", "C", "C", "C", "C", "H", "H", "H", "H", "H", "H", "H", "Yb", "Yb", "Yb", "Si", "Si", "Si", "Si", "Si", "Yb", "Yb", "Yb", "Si", "Si", "Si", "Si", "Si", "Yb", "Yb", "Yb"], "cartesian_positions_angstrom": [[-1.254, -0.72, -14.64], [-3.77, 2.191, -14.634], [-3.527, -0.142, -14.608], [-1.871, 3.567, -14.61], [-4.654, -3.398, -14.61], [-5.453, 0.753, -12.364], [-1.684, 1.449, -12.361], [-2.914, -2.173, -12.358], [-5.032, -1.454, -9.559], [-2.524, 2.908, -9.558], [-1.265, 5.077, -9.555], [-5.044, 2.91, -9.556], [-2.514, -1.443, -9.554], [-3.771, 0.726, -9.555], [-1.255, 0.716, -9.553], [-5.04, -1.456, -8.45], [-3.78, 0.725, -8.447], [-1.263, 5.086, -8.447], [-2.522, 2.906, -8.449], [-5.041, 2.907, -8.448], [-2.521, -1.456, -8.446], [-1.262, 0.725, -8.444], [-3.78, -0.729, -7.969], [-5.04, 1.452, -7.971], [-1.263, 3.632, -7.969], [-5.04, -2.909, -7.969], [-3.781, 3.632, -7.97], [-1.262, -0.728, -7.969], [-2.521, 1.453, -7.97], [-1.26, 3.635, -6.419], [-5.037, -2.906, -6.42], [-3.78, -0.73, -6.418], [-1.261, -0.728, -6.421], [-3.78, 3.633, -6.42], [-5.036, 1.452, -6.422], [-2.521, 1.452, -6.42], [-2.52, -0.003, -5.906], [-1.262, 2.18, -5.906], [-3.778, -2.183, -5.905], [-3.779, 2.18, -5.906], [-0.001, -0.001, -5.908], [-5.037, -0.0, -5.906], [-2.521, 4.36, -5.907], [-2.518, -0.001, -4.367], [-1.262, 2.179, -4.367], [-6.297, 2.18, -4.367], [-3.778, -2.183, -4.366], [-3.778, 2.178, -4.367], [-5.039, -0.002, -4.366], [-2.52, 4.36, -4.367], [-5.038, -1.456, -3.855], [-1.261, 5.087, -3.853], [-3.78, 0.724, -3.855], [-5.037, 2.904, -3.854], [-1.26, 0.726, -3.854], [-2.521, 2.907, -3.854], [-2.52, -1.456, -3.854], [-5.036, -1.454, -2.313], [-1.259, 5.088, -2.313], [-3.777, 0.727, -2.313], [-5.036, 2.907, -2.313], [-1.259, 0.727, -2.313], [-2.518, 2.907, -2.313], [-2.518, -1.454, -2.313], [-3.777, -0.727, -1.799], [-5.036, 1.454, -1.799], [-2.518, 1.454, -1.799], [-3.777, 3.634, -1.799], [-5.036, -2.907, -1.799], [-1.259, 3.634, -1.799], [-1.259, -0.727, -1.799], [-3.777, -0.727, -0.257], [-5.036, 1.454, -0.257], [-2.518, 1.454, -0.257], [-3.777, 3.634, -0.257], [-5.036, -2.907, -0.257], [-1.259, 3.634, -0.257], [-1.259, -0.727, -0.257], [-2.518, 0.0, 0.257], [-3.777, 2.18, 0.257], [-1.259, 2.18, 0.257], [-2.518, 4.361, 0.257], [-3.777, -2.18, 0.257], [-5.036, 0.0, 0.257], [-1.259, 6.541, 0.257], [-2.518, 0.0, 1.799], [-3.777, 2.18, 1.799], [-1.259, 2.18, 1.799], [-2.518, 4.361, 1.799], [-3.777, -2.18, 1.799], [-5.036, 0.0, 1.799], [-1.259, 6.541, 1.799], [-1.259, 0.727, 2.313], [-2.518, 2.907, 2.313], [-5.036, -1.454, 2.313], [-1.259, 5.088, 2.313], [-2.518, -1.454, 2.313], [-3.777, 0.727, 2.313], [-5.036, 2.907, 2.313], [-1.258, 0.727, 3.854], [-2.518, 2.905, 3.854], [-5.035, -1.454, 3.854], [-1.257, 5.085, 3.854], [-2.517, -1.45, 3.854], [-3.778, 0.728, 3.854], [-5.032, 2.909, 3.854], [-3.777, -0.726, 4.366], [-5.034, -2.908, 4.366], [-3.774, 3.638, 4.366], [-5.036, 1.455, 4.366], [-2.518, 1.452, 4.367], [-1.256, -0.727, 4.366], [-1.26, 3.632, 4.367], [-3.775, 3.634, 5.906], [-5.034, -2.907, 5.905], [-2.516, 1.452, 5.907], [-1.258, -0.726, 5.906], [-3.778, -0.726, 5.907], [-5.033, 1.455, 5.906], [-1.258, 3.633, 5.907], [-2.516, 4.362, 6.42], [-3.774, 2.181, 6.421], [-2.517, -0.002, 6.42], [-1.257, 2.179, 6.421], [0.002, 0.0, 6.418], [-5.036, 0.002, 6.422], [-3.775, -2.18, 6.42], [-3.775, 2.18, 7.97], [-2.517, 4.361, 7.969], [-2.515, 0.0, 7.97], [-6.293, 2.18, 7.968], [-1.258, 2.182, 7.971], [-5.034, 0.001, 7.972], [-3.778, -2.18, 7.971], [-3.774, 0.727, 8.448], [-2.518, -1.454, 8.444], [-1.257, 0.728, 8.445], [-2.517, 2.908, 8.448], [-5.034, 2.907, 8.446], [-1.258, 5.088, 8.446], [-5.036, -1.453, 8.452], [-3.769, 0.73, 9.555], [-2.512, -1.445, 9.553], [-2.521, 2.913, 9.557], [-1.25, 0.72, 9.554], [-5.035, 2.901, 9.554], [-5.035, -1.454, 9.561], [-1.266, 5.087, 9.554], [-1.664, 1.446, 12.353], [-5.46, 0.719, 12.358], [-2.924, -2.212, 12.351], [-4.863, -1.322, 14.586], [-1.469, -0.669, 14.591], [-3.73, 1.935, 14.62], [-2.098, 3.615, 14.616], [-4.609, -3.651, 14.616], [-5.495, 0.7, 16.818], [-2.937, -2.191, 16.818], [-1.635, 1.442, 16.818], [-4.388, -3.733, 19.038], [-3.402, 0.211, 19.009], [-2.279, 3.457, 19.04], [-5.036, -1.477, 19.028], [-1.258, -0.748, 19.03], [-5.489, 0.676, 21.247], [-2.948, -2.149, 21.251], [-1.637, 1.416, 21.25]]}, "structure_relaxed_in_r2scan": {"lattice_angstrom": [[-1.259, 6.541, 0.0], [-5.035, -4.361, 0.0], [1.247, 3.59, 38.146]], "species": ["Si", "Si", "Si", "Si", "Si", "Yb", "Yb", "Yb", "H", "H", "H", "H", "H", "H", "H", "C", "C", "C", "C", "C", "C", "C", "C", "C", "C", "C", "C", "C", "C", "C", "C", "C", "C", "C", "C", "C", "C", "C", "C", "C", "C", "C", "C", "C", "C", "C", "C", "C", "C", "C", "C", "C", "C", "C", "C", "C", "C", "C", "C", "C", "C", "C", "C", "C", "C", "C", "C", "C", "C", "C", "C", "C", "C", "C", "C", "C", "C", "C", "C", "C", "C", "C", "C", "C", "C", "C", "C", "C", "C", "C", "C", "C", "C", "C", "C", "C", "C", "C", "C", "C", "C", "C", "C", "C", "C", "C", "C", "C", "C", "C", "C", "C", "C", "C", "C", "C", "C", "C", "C", "C", "C", "C", "C", "C", "C", "C", "C", "C", "C", "C", "C", "C", "C", "C", "C", "C", "C", "C", "C", "C", "C", "H", "H", "H", "H", "H", "H", "H", "Yb", "Yb", "Yb", "Si", "Si", "Si", "Si", "Si", "Yb", "Yb", "Yb", "Si", "Si", "Si", "Si", "Si", "Yb", "Yb", "Yb"], "cartesian_positions_angstrom": [[-1.245, -0.691, -14.982], [-3.755, 2.246, -14.989], [-3.542, -0.118, -14.985], [-1.788, 3.582, -15.014], [-4.653, -3.323, -14.986], [-5.458, 0.877, -12.978], [-1.738, 1.44, -12.97], [-2.819, -2.166, -12.971], [-5.036, -1.452, -9.559], [-2.519, 2.914, -9.562], [-1.262, 5.089, -9.56], [-5.034, 2.91, -9.557], [-2.516, -1.446, -9.56], [-3.775, 0.727, -9.565], [-1.262, 0.73, -9.559], [-5.035, -1.452, -8.454], [-3.778, 0.729, -8.46], [-1.259, 5.089, -8.454], [-2.518, 2.912, -8.456], [-5.034, 2.908, -8.453], [-2.519, -1.45, -8.454], [-1.262, 0.731, -8.454], [-3.777, -0.723, -7.969], [-5.035, 1.454, -7.968], [-1.258, 3.635, -7.969], [-5.036, -2.907, -7.971], [-3.776, 3.637, -7.969], [-1.259, -0.724, -7.972], [-2.521, 1.458, -7.97], [-1.258, 3.632, -6.42], [-5.036, -2.907, -6.422], [-3.777, -0.727, -6.421], [-1.262, -0.728, -6.423], [-3.779, 3.634, -6.421], [-5.039, 1.455, -6.421], [-2.519, 1.454, -6.423], [-2.518, 0.001, -5.909], [-1.259, 2.178, -5.908], [-3.778, -2.181, -5.908], [-3.777, 2.18, -5.908], [-0.004, 0.0, -5.91], [-5.036, 0.0, -5.912], [-2.518, 4.359, -5.911], [-2.518, 0.0, -4.367], [-1.258, 2.181, -4.366], [-6.295, 2.178, -4.368], [-3.776, -2.181, -4.366], [-3.778, 2.18, -4.366], [-5.036, -0.002, -4.37], [-2.517, 4.361, -4.369], [-5.034, -1.454, -3.854], [-1.258, 5.086, -3.854], [-3.777, 0.726, -3.854], [-5.037, 2.906, -3.854], [-1.258, 0.727, -3.855], [-2.518, 2.907, -3.854], [-2.517, -1.454, -3.854], [-5.036, -1.454, -2.313], [-1.259, 5.088, -2.313], [-3.777, 0.727, -2.313], [-5.036, 2.907, -2.313], [-1.259, 0.727, -2.313], [-2.518, 2.907, -2.313], [-2.518, -1.454, -2.313], [-3.777, -0.727, -1.799], [-5.036, 1.454, -1.799], [-2.518, 1.454, -1.799], [-3.777, 3.634, -1.799], [-5.036, -2.907, -1.799], [-1.259, 3.634, -1.799], [-1.259, -0.727, -1.799], [-3.777, -0.727, -0.257], [-5.036, 1.454, -0.257], [-2.518, 1.454, -0.257], [-3.777, 3.634, -0.257], [-5.036, -2.907, -0.257], [-1.259, 3.634, -0.257], [-1.259, -0.727, -0.257], [-2.518, 0.0, 0.257], [-3.777, 2.18, 0.257], [-1.259, 2.18, 0.257], [-2.518, 4.361, 0.257], [-3.777, -2.18, 0.257], [-5.036, 0.0, 0.257], [-1.259, 6.541, 0.257], [-2.518, 0.0, 1.799], [-3.777, 2.18, 1.799], [-1.259, 2.18, 1.799], [-2.518, 4.361, 1.799], [-3.777, -2.18, 1.799], [-5.036, 0.0, 1.799], [-1.259, 6.541, 1.799], [-1.259, 0.727, 2.313], [-2.518, 2.907, 2.313], [-5.036, -1.454, 2.313], [-1.259, 5.088, 2.313], [-2.518, -1.454, 2.313], [-3.777, 0.727, 2.313], [-5.036, 2.907, 2.313], [-1.259, 0.727, 3.854], [-2.518, 2.907, 3.854], [-5.035, -1.454, 3.854], [-1.26, 5.087, 3.854], [-2.518, -1.453, 3.854], [-3.778, 0.726, 3.854], [-5.035, 2.908, 3.854], [-3.777, -0.727, 4.368], [-5.035, -2.908, 4.367], [-3.777, 3.635, 4.367], [-5.036, 1.453, 4.367], [-2.518, 1.453, 4.367], [-1.259, -0.727, 4.368], [-1.258, 3.634, 4.367], [-3.776, 3.634, 5.909], [-5.036, -2.908, 5.909], [-2.518, 1.453, 5.908], [-1.26, -0.728, 5.909], [-3.778, -0.728, 5.91], [-5.035, 1.454, 5.908], [-1.259, 3.633, 5.909], [-2.517, 4.36, 6.422], [-3.776, 2.18, 6.422], [-2.518, -0.001, 6.421], [-1.259, 2.179, 6.422], [0.0, -0.001, 6.421], [-5.036, 0.0, 6.422], [-3.776, -2.182, 6.422], [-3.776, 2.18, 7.97], [-2.518, 4.361, 7.971], [-2.518, -0.001, 7.97], [-6.294, 2.179, 7.97], [-1.259, 2.179, 7.97], [-5.035, -0.002, 7.97], [-3.777, -2.181, 7.97], [-3.776, 0.726, 8.455], [-2.518, -1.455, 8.457], [-1.258, 0.725, 8.456], [-2.517, 2.906, 8.456], [-5.035, 2.906, 8.455], [-1.258, 5.086, 8.456], [-5.036, -1.455, 8.457], [-3.774, 0.725, 9.56], [-2.516, -1.452, 9.562], [-2.517, 2.908, 9.561], [-1.257, 0.722, 9.561], [-5.036, 2.904, 9.56], [-5.035, -1.455, 9.562], [-1.261, 5.086, 9.561], [-1.608, 1.446, 12.91], [-5.52, 0.71, 12.924], [-2.9, -2.282, 12.932], [-4.875, -1.36, 14.929], [-1.464, -0.682, 14.964], [-3.713, 1.886, 14.966], [-2.099, 3.589, 14.93], [-4.585, -3.689, 14.941], [-5.553, 0.692, 16.986], [-2.931, -2.207, 17.004], [-1.569, 1.46, 16.997], [-4.405, -3.713, 19.071], [-3.403, 0.263, 19.016], [-2.251, 3.492, 19.068], [-5.027, -1.446, 19.028], [-1.274, -0.708, 19.035], [-5.557, 0.637, 21.106], [-2.957, -2.037, 21.098], [-1.556, 1.418, 21.113]]}}], "notes_on_the_results": {"notes": ["the search could add or remove atoms at the chemical potentials given, as if from a reservoir, and the interface energy includes what that gained; had the two crystals been their only source, with pure elements left over, the same cells would give 0.75 J/m², or less if those elements reacted in turn", "the learned potential has this contact's own cell up to 6% from r²SCAN's, so its choice of cells is less sure"]}, "run_times": ["structure search with the learned potential PET-MAD (167 atoms): 785 s on 16 vCPUs (Intel Xeon).", "r²SCAN relaxation in our DFT code (167 atoms): 1,311 s on 16 vCPUs (Intel Xeon).", "r²SCAN single point in our DFT code (167 atoms): 483 s on 16 vCPUs (AMD EPYC).", "r²SCAN relaxation of the bulk contact, strained and unstrained, in our DFT code (8 atoms): 45 s on 4 vCPUs (AMD EPYC)."]}